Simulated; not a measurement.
{"formula": "InAl3As4", "space_group": "P-43m", "property": "a dopant's or impurity's charge states, levels and formation energy", "of": {"defect": "interstitial Ti"}, "series": ["Guests between the atoms in InAl3As4 (P-43m)", "Ti between the atoms in different crystals"], "results": {"r²SCAN": {"method": {"name": "r²SCAN supercell at one k-point, searched from several starting structures in PBEsol, corrected for its size, and set against HSE06's band edges, with the energies of the states that are stable or nearly so from a larger supercell of 96 atoms", "program": "VASP 6.6.1 for the supercells and the alignment of the band edges, and our DFT code for the host's permittivities, gap in HSE06 and competing phases, with our own scripts for the search, the relaxations and the size correction", "known_error": "As it's run here, against 10 measured levels of interstitials (all in Si or Ge), this method was 0.08 eV off on average, or 7% of the gap (18% at worst), where guessing mid-gap is 27% off. Any that it didn't find in the gap (2) count as at its edge. That passed our mark. The tests of the method as it's run here weren't blind: the calculation, and our rules for which values count, were refined after results on those cases had been seen, though nothing was fitted to them. Formation energies were checked only for 8 interstitial 3d metals in Si, and were 0.43 eV (16%) from measured ones on average, and mostly too low.", "formation_energies": "They are VASP's, all lowered by 0.04 eV, which is our DFT code's difference from it on single points at a charge of +1, each with its own elements. That is because VASP's PAW files here are lighter."}, "values": {"host_band_gap_in_HSE06_eV": 2.15, "stable_charges": [4, 3, 2, 1, 0], "further_charges_may_be_stable": true, "transition_levels": [{"charges": "+4/+3", "above_valence_band_eV": 0.13, "below_conduction_band_eV": 2.02}, {"charges": "+3/+2", "above_valence_band_eV": 0.17, "below_conduction_band_eV": 1.98}, {"charges": "+2/+1", "above_valence_band_eV": 0.68, "below_conduction_band_eV": 1.47}, {"charges": "+1/0", "above_valence_band_eV": null, "below_conduction_band_eV": null}], "formation_energy_with_fermi_level_at_valence_band_top_eV": {"+4": 0.69, "+3": 0.81, "+2": 0.98, "+1": 1.66, "0": null}, "formation_energy_with_fermi_level_in_mid_gap_eV": 2.74, "growth_for_these_energies": {"favours_the_defect": "most", "chemical_potentials_from_elements_at_0_K_eV": {"Ti": -1.36}, "in_equilibrium_with": ["the phases into which the crystal would decompose, in its place", "elemental In", "solid InAs from the Materials Project", "solid TiAs from the Materials Project"]}, "unpaired_electrons": {"+4": 0, "+3": 1, "+2": 2, "+1": 3}, "capture_of_a_carrier": {"charge_before": 2, "captures": "electron", "zero_phonon_line_eV": 1.47, "relaxation_energy_eV": 0.13, "mean_phonon_energy_meV": 34, "huang_rhys_factor": 3.7, "classical_barrier_to_nonradiative_capture_eV": 3.53, "emission_peak_if_radiative_eV": 1.34, "emission_width_at_300_K_eV": 0.2}}, "bader_charges": {"method": "Bader's partition of r²SCAN's density in our DFT code, on VASP's structures and spins, in units of e. They are usually much smaller than formal charges.", "by_the_cell's_charge": {"+4": {"guest": 1.49, "nearest_neighbours": [{"element": "As", "count": 4, "mean_charge": -1.67, "in_the_perfect_crystal": -1.78}]}, "+3": {"guest": 1.38, "nearest_neighbours": [{"element": "As", "count": 4, "mean_charge": -1.74, "in_the_perfect_crystal": -1.78}]}, "+2": {"guest": 1.18, "nearest_neighbours": [{"element": "In", "count": 1, "mean_charge": 0.74, "in_the_perfect_crystal": 0.83}, {"element": "Al", "count": 3, "mean_charge": 2.02, "in_the_perfect_crystal": 2.09}, {"element": "As", "count": 6, "mean_charge": -1.75, "in_the_perfect_crystal": -1.78}]}, "+1": {"guest": 0.96, "nearest_neighbours": [{"element": "In", "count": 1, "mean_charge": 0.71, "in_the_perfect_crystal": 0.83}, {"element": "Al", "count": 3, "mean_charge": 2.0, "in_the_perfect_crystal": 2.09}, {"element": "As", "count": 6, "mean_charge": -1.78, "in_the_perfect_crystal": -1.78}]}}}, "second_code": {"method": "Our DFT code repeated the stable states in r²SCAN as single points on VASP's structures and spins, with its own PAW files and its own energies of the elements. It then searched each for a lower electronic state, with the spin free and the atoms held. The structures, the band edges, any change in a larger supercell and any hydrogen-like estimate are taken from the first calculation, so those aren't checked.", "levels_above_valence_band": {"(+4/+3)": {"VASP_eV": 0.13, "dft_eV": 0.12, "difference_as_percent_of_the_gap": -0.4}, "(+3/+2)": {"VASP_eV": 0.17, "dft_eV": 0.19, "difference_as_percent_of_the_gap": 1.1}, "(+2/+1)": {"VASP_eV": 0.68, "dft_eV": 0.69, "difference_as_percent_of_the_gap": 0.4}}, "formation_energy_from_the_elements_in_mid_gap": {"VASP_eV": 1.43, "dft_eV": 1.38, "difference_as_percent": -3.1}, "search_by_charge": {"+4": "It found no state more than 0.05 eV lower.", "+3": "It found no state more than 0.05 eV lower.", "+2": "It found no state more than 0.05 eV lower.", "+1": "It found no state more than 0.05 eV lower."}}, "g0w0": {"method": "Our DFT code ran G₀W₀ from r²SCAN, without spin–orbit coupling, on the host's own cell, with a k-mesh of 3×3×3, and on the defect's closed shells, with the supercell's 48 sites and one k-point. A closed shell's quasiparticle gives the level with the atoms held, and our own code corrects that for the cell's size, taking its charge as a point. VASP's energy of the relaxation that follows is added where an electron leaves, and subtracted where one arrives. A level that takes several electrons at once is the mean of its steps. These levels weren't converged in the cell's size or checked against measurements, and a d or f level can depend strongly on the functional from which G₀W₀ starts.", "host's_gap_eV": 2.34, "levels": {"(+4/+3)": {"r²SCAN's_level_as_percent_of_HSE06's_gap": 6, "G₀W₀'s_level_above_its_valence_band_eV": 0.19, "as_percent_of_its_gap": 8, "steps": [{"from_charge": 4, "to_charge": 3, "G₀W₀'s_level_with_the_atoms_held_eV": 0.26, "r²SCAN's_relaxation_energy_eV": 0.17, "change_in_a_larger_supercell_eV": 0.1}]}}}}, "HSE06": {"method": {"name": "HSE06 supercell at one k-point, with the atoms relaxed from where r²SCAN left them after a search in PBEsol, and corrected for its size, with r²SCAN's changes of energy in a larger supercell of 96 atoms", "program": "Our DFT code, after the semilocal runs in VASP 6.6.1, with our own scripts for the search, the relaxations and the size correction", "known_error": "As it's run here, against 9 measured levels of interstitials (all in Si or Ge), this method was 0.13 eV off on average, or 12% of the gap (28% at worst), where guessing mid-gap is 26% off. Any that it didn't find in the gap (2) count as at its edge. That missed our pass mark, since it lacked over a fifth of the levels. It gave no value for 1 more. The tests of the method as it's run here weren't blind: the calculation, and our rules for which values count, were refined after results on those cases had been seen, though nothing was fitted to them."}, "values": {"host_band_gap_eV": 2.15, "stable_charges": [3, 2, 1, 0], "further_charges_may_be_stable": true, "transition_levels": [{"charges": "+3/+2", "above_valence_band_eV": 0.04, "below_conduction_band_eV": 2.11}, {"charges": "+2/+1", "above_valence_band_eV": 0.78, "below_conduction_band_eV": 1.37}, {"charges": "+1/0", "above_valence_band_eV": null, "below_conduction_band_eV": null}]}}, "DD-RSH-CAM": {"method": {"name": "DD-RSH-CAM supercell at one k-point, with the atoms relaxed from where r²SCAN left them after a search in PBEsol, and corrected for its size, with r²SCAN's changes of energy in a larger supercell of 96 atoms", "program": "Our DFT code, after the semilocal runs in VASP 6.6.1, with our own scripts for the search, the relaxations and the size correction", "known_error": "As it's run here, against 9 measured levels of interstitials (all in Si or Ge), this method was 0.23 eV off on average, or 20% of the gap (54% at worst), and mostly too high, where guessing mid-gap is 26% off. Any that it didn't find in the gap (2) count as at its edge. That missed our pass mark, since it lacked over a fifth of the levels. It gave no value for 1 more. The tests of the method as it's run here weren't blind: the calculation, and our rules for which values count, were refined after results on those cases had been seen, though nothing was fitted to them."}, "values": {"host_band_gap_eV": 2.26, "stable_charges": [2, 1, 0], "transition_levels": [{"charges": "+2/+1", "above_valence_band_eV": 0.99, "below_conduction_band_eV": 1.27}, {"charges": "+1/0", "above_valence_band_eV": 2.19, "below_conduction_band_eV": 0.07, "doubt": "One of its states may have a widely spread carrier, so it is less sure"}]}}}, "formation_energy_from_the_elements_in_mid_gap": {"about": "The guest comes from its element at 0 K, and any atom that it replaces returns to its own, so no compound limits their chemical potentials. The Fermi level is in the middle of HSE06's gap, and each method has its own lowest charge there. The elements have r²SCAN's structures and magnetic orders in each method, but for weak moments and moves worth under 0.05 eV, and any change that r²SCAN found in a larger supercell is added in each. Unless it's noted otherwise, the r²SCAN and rev-vdW-DF2 values are VASP's, shifted by our DFT code's difference from it on single points in r²SCAN. The HSE06 value comes from the same code and supercells as its levels, with no dispersion forces. The rev-vdW-DF2 value comes from single points in VASP on r²SCAN's structures and spins, at each charge within 0.5 eV of the lowest in r²SCAN. HSE06's and rev-vdW-DF2's formation energies haven't been checked against measurements.", "r²SCAN": {"program": "VASP, shifted towards our DFT code", "charge": 1, "energy_eV": 1.38}, "HSE06": {"no_value": "It isn't settled in this method."}, "rev-vdW-DF2": {"program": "VASP, shifted towards our DFT code", "charge": 1, "energy_eV": 1.75}, "agreement": {"on_the_sign": "they agree", "spread_eV": 0.37, "spread_as_percent_of_the_mean_size": 24}}, "explaining_quantities": {"about": "These are for the first supercell, and the charges that came out stable, except those whose energy is only an estimate. Each functional relaxes from the last one's structure, and stops once it's predicted to gain under 8 meV more (16 in r²SCAN, after its first step), so distances may be a few hundredths of an Å off its own minimum, or still the last one's. One k-point can split bonds that should be equal, by as much as 6% for a soft centre in a narrow gap, and so a splitting of that size doesn't show a real distortion. A guest's move off its site may be false too. Orbitals are Kohn–Sham ones at the supercell's one k-point, which misses the band edges, and count from that functional's own valence-band top with no correction for the cell's charge, so they aren't transition levels. The nearest atoms needn't all be bonded.", "host_band_edges_on_r²SCAN's_structure_with_the_mean_potentials_aligned": {"r²SCAN": {"valence_band_top_eV": 0.0, "conduction_band_bottom_eV": 1.87}, "HSE06": {"valence_band_top_eV": -0.21, "conduction_band_bottom_eV": 1.94}}, "host_static_permittivity_in_r²SCAN_principal_values": [11.2, 11.2, 11.2], "r²SCAN": {"moments_and_shares": "within VASP's atomic spheres", "by_charge": {"+4": {"nearest_atoms_Å": {"As": [2.43, 2.43, 2.44, 2.44]}, "largest_move_of_a_host_atom_Å": 0.23, "the_cell's_moment_μB": 0, "highest_filled_orbital": {"eV": -0.63, "percent_on_the_guest": 1}, "lowest_empty_orbital": {"eV": 0.85, "percent_on_the_guest": 72}}, "+3": {"nearest_atoms_Å": {"As": [2.43, 2.45, 2.53, 2.53], "Al": [3.03]}, "largest_move_of_a_host_atom_Å": 0.21, "the_cell's_moment_μB": 1, "moment_on_the_guest_μB": 0.77, "highest_filled_orbital": {"eV": 0.54, "percent_on_the_guest": 75}, "lowest_empty_orbital": {"eV": 0.99, "percent_on_the_guest": 68}}, "+2": {"nearest_atoms_Å": {"Al": [2.69, 2.7, 2.7], "In": [2.82], "As": [2.84, 2.84, 2.85, 2.86, 2.86, 2.89]}, "largest_move_of_a_host_atom_Å": 0.34, "the_cell's_moment_μB": 2, "moment_on_the_guest_μB": 1.47, "highest_filled_orbital": {"eV": 0.2, "percent_on_the_guest": 76}, "lowest_empty_orbital": {"eV": 0.95, "percent_on_the_guest": 77}}, "+1": {"nearest_atoms_Å": {"Al": [2.65, 2.66, 2.66], "In": [2.77], "As": [2.84, 2.84, 2.84, 2.92, 2.92, 2.93]}, "largest_move_of_a_host_atom_Å": 0.27, "the_cell's_moment_μB": 3, "moment_on_the_guest_μB": 1.86, "highest_filled_orbital": {"eV": 0.86, "percent_on_the_guest": 74}, "lowest_empty_orbital": {"eV": 2.02, "percent_on_the_guest": 28}}}}, "HSE06": {"moments_and_shares": "Hirshfeld's and Voronoi's, in our DFT code", "by_charge": {"+3": {"nearest_atoms_Å": {"As": [2.45, 2.45, 2.52, 2.52], "Al": [3.0, 3.02, 3.02, 3.02, 3.03]}, "largest_move_of_a_host_atom_Å": 0.2, "the_cell's_moment_μB": 1, "moment_on_the_guest_μB": 0.82, "highest_filled_orbital": {"eV": -0.03, "percent_on_the_guest": 49}, "lowest_empty_orbital": {"eV": 1.5, "percent_on_the_guest": 41}}, "+2": {"nearest_atoms_Å": {"Al": [2.71, 2.71, 2.71], "As": [2.83, 2.83, 2.84, 2.84, 2.84, 2.86], "In": [2.84]}, "largest_move_of_a_host_atom_Å": 0.37, "the_cell's_moment_μB": 2, "moment_on_the_guest_μB": 1.54, "highest_filled_orbital": {"eV": -0.15, "percent_on_the_guest": 49}, "lowest_empty_orbital": {"eV": 1.71, "percent_on_the_guest": 49}}, "+1": {"nearest_atoms_Å": {"Al": [2.66, 2.67, 2.67], "In": [2.78], "As": [2.82, 2.83, 2.83, 2.91, 2.91, 2.92]}, "largest_move_of_a_host_atom_Å": 0.28, "the_cell's_moment_μB": 3, "moment_on_the_guest_μB": 1.97, "highest_filled_orbital": {"eV": 0.74, "percent_on_the_guest": 54}, "lowest_empty_orbital": {"eV": 2.38, "percent_on_the_guest": 6}}}}, "DD-RSH-CAM": {"moments_and_shares": "Hirshfeld's and Voronoi's, in our DFT code", "by_charge": {"+2": {"nearest_atoms_Å": {"Al": [2.72, 2.72, 2.72], "As": [2.83, 2.83, 2.84, 2.84, 2.85, 2.85], "In": [2.85]}, "largest_move_of_a_host_atom_Å": 0.38, "the_cell's_moment_μB": 2, "moment_on_the_guest_μB": 1.59, "highest_filled_orbital": {"eV": -0.42, "percent_on_the_guest": 30}, "lowest_empty_orbital": {"eV": 2.06, "percent_on_the_guest": 37}}, "+1": {"nearest_atoms_Å": {"Al": [2.66, 2.67, 2.67], "In": [2.79], "As": [2.82, 2.82, 2.83, 2.91, 2.91, 2.91]}, "largest_move_of_a_host_atom_Å": 0.28, "the_cell's_moment_μB": 3, "moment_on_the_guest_μB": 2.0, "highest_filled_orbital": {"eV": 0.62, "percent_on_the_guest": 54}, "lowest_empty_orbital": {"eV": 2.49, "percent_on_the_guest": 4}}, "0": {"nearest_atoms_Å": {"Al": [2.65, 2.67, 2.67], "In": [2.78], "As": [2.83, 2.84, 2.84, 2.91, 2.92, 2.92]}, "largest_move_of_a_host_atom_Å": 0.28, "the_cell's_moment_μB": 2, "moment_on_the_guest_μB": 1.91, "highest_filled_orbital": {"eV": 2.07, "percent_on_the_guest": 6}, "lowest_empty_orbital": {"eV": 2.48, "percent_on_the_guest": 4}}}}}, "structure": {"host": {"relaxed_in": "r²SCAN", "relaxed_by": "our DFT code", "cell": {"a": 5.781}, "sites": [["In", "1a", 0, 0, 0], ["Al", "3c", 0, 0.5, 0.5], ["As", "4e", 0.2605, 0.2605, 0.2605]], "starting_structure": "an ordered model of a disordered alloy, made by putting other elements into a structure from the Materials Project or the Crystallography Open Database and relaxing it with the learned potential PET-OMat"}, "defect_in_r²SCAN": {"supercell_vectors_Å": [[-5.781, -5.781, 5.781], [-5.781, 5.781, 5.781], [-5.781, 0.0, -11.561]], "the_16_nearest_atoms_from_the_guest_by_charge_Å": {"+4": [["As", -1.41, 1.39, 1.41], ["As", 1.41, 1.4, -1.41], ["As", 1.4, -1.41, 1.41], ["As", -1.41, -1.41, -1.4], ["Al", 0.0, -3.05, 0.0], ["Al", 0.0, 3.06, 0.0], ["Al", -0.02, 0.0, -3.06], ["Al", 0.01, 0.0, 3.06], ["Al", 3.07, 0.0, 0.01], ["Al", -3.08, 0.0, -0.01], ["In", -2.78, -2.77, 2.77], ["In", 2.78, -2.78, -2.78], ["As", 1.42, 4.4, 1.42], ["As", -1.42, 4.4, -1.42], ["As", 1.42, 1.41, 4.42], ["As", -1.42, 1.4, -4.42]], "+3": [["As", -1.38, 1.42, 1.41], ["As", -1.38, -1.44, -1.42], ["As", 1.49, -1.45, 1.44], ["As", 1.5, 1.43, -1.45], ["Al", 0.05, 0.05, -3.03], ["Al", -3.04, -0.01, -0.01], ["Al", 0.06, 3.04, -0.05], ["Al", 0.05, -3.04, 0.04], ["Al", 0.07, -0.04, 3.04], ["Al", 3.05, 0.02, -0.01], ["In", -2.74, -2.81, 2.79], ["As", -4.39, 1.4, -1.42], ["As", -1.39, 4.4, -1.42], ["As", 1.45, 4.39, 1.41], ["As", -4.41, -1.42, 1.4], ["As", -1.38, 1.4, -4.43]], "+2": [["Al", 1.59, 1.52, 1.56], ["Al", -1.48, -1.61, 1.58], ["Al", 1.58, -1.59, -1.5], ["In", -1.61, 1.65, -1.63], ["As", 0.1, -0.09, 2.83], ["As", -2.84, -0.07, 0.05], ["As", 2.84, -0.08, 0.07], ["As", 0.05, -0.07, -2.86], ["As", 0.07, -2.86, 0.06], ["As", 0.07, 2.88, 0.06], ["Al", -4.28, -1.48, -1.44], ["Al", -4.31, 1.41, 1.43], ["Al", 1.45, 1.41, -4.31], ["Al", -1.44, -1.49, -4.3], ["Al", -1.42, 4.33, 1.44], ["Al", 1.46, 4.33, -1.41]], "+1": [["Al", -1.53, -1.54, 1.52], ["Al", 1.52, -1.54, -1.54], ["Al", -1.54, 1.52, -1.55], ["In", 1.61, 1.59, 1.59], ["As", -2.83, -0.08, -0.08], ["As", -0.06, -2.84, -0.06], ["As", -0.08, -0.07, -2.84], ["As", -0.06, 2.92, -0.06], ["As", -0.04, -0.07, 2.92], ["As", 2.93, -0.08, -0.07], ["Al", -1.43, 1.43, 4.32], ["Al", -1.43, 4.34, 1.43], ["Al", 1.44, 4.34, -1.43], ["Al", 1.46, -1.46, 4.32], ["Al", 4.32, -1.46, 1.45], ["In", 1.45, 1.42, -4.34]]}}}, "notes": {"on all the methods": ["Charges from +4 to −2 were calculated, in a supercell of 48 atoms whose images lie 10.0 Å apart. There, at one mean-value k-point, away from Γ, VASP relaxed 221 defect structures with PBEsol, and then, with r²SCAN, the best at each charge that the defect held. A relaxation stops, often at its first step in the second functional, once it is predicted to gain under 4 meV more in the first or 8 meV in the second (16 after its first step), and that gain is counted. One that runs out of steps may have up to 50 meV left. The size correction (after Kumagai and Oba) uses a static permittivity of 11.2. Of the structures in PBEsol, 156 began from random places, at charges of +4, +3, +2, +1, 0, −1 and −2. An earlier best structure at each such charge was also relaxed further in PBEsol, towards a tolerance of 0.2 meV. Where PBEsol left other forms near the best there, the lowest few were relaxed in r²SCAN too. Last, three in PBEsol began from the best structure of a nearby charge. That stage, with its finds carried to nearby charges, lowered the first supercell's own state by 0.38 eV at +2, 0.73 eV at +1, 0.13 eV at 0 and 0.34 eV at −2. Since the first supercell's size can decide between close structures, two more of them, at charges of +2 and +1, were relaxed in r²SCAN in a larger one too. No clearly lower state came of that.", "Only its likeliest places and some random ones were calculated, so a lower one may have been missed.", "A guest that takes a host atom's site, and leaves that atom between the others, can count as this defect too, but the search often misses such forms. The values aren't compared with those of the two as separate defects, which may cost less.", "Only the nearest neighbours are listed, so longer bonds may be left out.", "Every value leaves out spin–orbit coupling, which in r²SCAN narrows the host's gap by 0.10 eV (5%).", "The host was relaxed with its symmetry kept. On a coarser k-mesh that both codes took, VASP's gap with the supercell's PAW files differs from our DFT code's in HSE06 by +0.001 eV (+0.0%), and in DD-RSH-CAM by +0.015 eV (+0.7%).", "DD-RSH-CAM's share of exact exchange comes from the electronic permittivity in r²SCAN, and wasn't made self-consistent. Fitted to the screening in the random-phase approximation on r²SCAN's bands, its inverse range is 1.19 Å⁻¹.", "The search can still miss a lower structure. In 91 settled defects of a random sample, twelve further random starting structures at each charge that they held lowered the least energy at some Fermi level by over 0.1 eV in 11, in r²SCAN's first supercell. The median of those falls was 0.4 eV (17% of the gap), and the largest 1.9 eV. Counting unstable charges too, 27 of 424 states fell by over 0.1 eV. This record's search had one more round than was tested there, and how often that still misses a structure wasn't measured.", "At a charge of +2, 0 and −2, the search's last stage replaced its earlier state, for a gain of under 0.5 eV. That earlier state could still be the lower in a larger supercell or a hybrid.", "To scale any error here, 0.1 eV is 4.6% of this crystal's gap in HSE06. The tests and other runs of ours that the methods' notes cite mostly used earlier builds of the programs."], "on r²SCAN": ["Aligned by the mean electrostatic potential, HSE06's valence-band top lies 0.21 eV below r²SCAN's, and its conduction-band bottom 0.07 eV above r²SCAN's, whose gap is 1.87 eV with the supercell's settings. Unless it is said below, a deep level stays put while those edges move, so its depth changes by that edge's shift.", "With r²SCAN, VASP also relaxed the states that are stable or nearly so in a larger supercell, of 96 atoms whose images lie 14.2 Å apart, and corrected them likewise. That changed their energies by −0.19 eV at +4, −0.10 eV at +3, +0.07 eV at +2, +0.03 eV at +1, +0.04 eV at 0 and +0.16 eV at −1. The results include those changes, while the structures and the relaxation that follows a capture are the first cell's. Any other charge takes the change of the nearest one that was repeated. Counting from the valence-band top, the first cell alone gave (+4/+2) at 0.02 eV; (+2/+1) at 0.72 eV; (+1/0) not settled. A still larger cell might move (+3/+2) by up to as much again, either way.", "The level (+1/0) isn't given: a further electron may well be held like the one before it, but this method can't show how deeply. It isn't known whether the defect can turn negative.", "At a charge of +4, it has 4 As at 2.44 Å. At a charge of +3, with one unpaired electron and 88% of the atoms' spin on one Ti, it has 4 As at 2.43 to 2.53 Å. At a charge of +2, with two unpaired electrons and 94% of the atoms' spin on one Ti, it has 3 Al at 2.70 Å, 1 In at 2.82 Å and 6 As at 2.84 to 2.89 Å. At a charge of +1, with three unpaired electrons and 89% of the atoms' spin on one Ti, it has 3 Al at 2.66 Å, 1 In at 2.77 Å and 6 As at 2.84 to 2.93 Å.", "These energies put the crystal 11 meV per atom above its competing phases of other formulas, which is within the functional's error, so it is taken as level with them, which narrows the chemical potentials' range or fixes them. From its element at 0 K, whatever else that would form, it costs 1.36 eV less.", "At a charge of +2 the defect can capture an electron from the conduction-band bottom, which frees 1.47 eV. The atoms then move, by 1.4 amu^½ Å in mass-weighted distance, and give 0.13 eV to phonons, so the emission peaks at 1.34 eV. Of that relaxation, 0.04 eV is the correction for the cell's size, mostly for the ions' polarisation beyond it. The motion and its forces are only those within the cell. By the forces that set off that motion, the phonons' mean energy is 34 meV, and so the Huang–Rhys factor is 3.7. That makes the band 0.16 eV wide at half its height in the cold, and 0.20 eV at 300 K. The two states' parabolas cross 3.5 eV up, which is the classical barrier to capture without light. Any error in HSE06's gap passes into these energies. Stiff modes rule the phonons' mean energy, so the Huang–Rhys factor is a lower bound. This isn't the light of a transition within Ti's own d or f shells, which wasn't calculated. In our tests of an earlier version of this method in GaN, emission peaks were 0.15 to 0.9 eV too low, or 4 to 26% of its gap.", "Where Ti has a partly filled d or f shell, its levels are less sure, since r²SCAN misplaces such a shell. That near the valence-band top, and at so high a charge, (+4/+3) and (+3/+2) may not lie in the gap at all, given the error of the correction for the cell's size.", "These further numbers aren't settled. By r²SCAN's own states, at +4, +3, +2, +1, 0, −1 and −2, (+1/0) lies 0.19 eV inside the conduction band. A carrier in a wide orbital is counted from its band edge there, and moves with it from r²SCAN to HSE06. The energy of so spread an electron depends on the cell. At its one k-point, the perfect crystal's lowest empty level lies 0.38 eV above the conduction-band bottom.", "These numbers aren't settled, and are only for information. With the Fermi level at the valence-band top, the formation energy came out at 3.76 eV or less at a charge of 0. A bound isn't a run's energy, but that of the next charge with a weakly bound carrier added.", "With the Fermi level at the valence-band top, the formation energy is 6.28 eV at a charge of −1 and 8.76 eV at −2. By these runs those charges are never stable, and in a larger cell the defect may not keep them.", "The size correction reaches 2.9 eV in the first supercell, so the energy at a charge of +4 and +3 is less sure. The level (+4/+3) lies inside r²SCAN's own valence band, and would leave the gap if it moved with that edge to HSE06's. The level (+3/+2) lies inside r²SCAN's own valence band, and would leave the gap if it moved with that edge to HSE06's. The charge +3 is stable by only 0.02 eV, which is within this method's error, so it may not be stable at all.", "The chemical potentials rest on energies at 0 K in r²SCAN, by our DFT code, of the elements, the host and any competing phases, each relaxed within its symmetry and searched for lower magnetic states in small cells. Those phases were picked from lists of known and predicted crystals by earlier calculations and learned potentials' estimates, so one may have been missed. Unmeasured cells that seem to be only the host with a little of the guest weren't counted."], "on HSE06": ["Our DFT code then relaxed the perfect cell and nine of the defect's structures in HSE06, on the same lattice. The perfect cell's atoms moved by up to 0.01 Å, which gained 0.00 eV, and the defect's structures were given the same moves beforehand. The valence-band top and the gap of 2.15 eV are HSE06's by our DFT code for the crystal's own cell, whose atoms were relaxed likewise, but on a k-mesh and with its symmetry kept. That hardly changed the gap.", "At each structure's end our DFT code searched for a lower electronic state, with the net spin free. The atoms were held in that search, so it can miss a state that is lower only once they have moved. At a charge of 0 the state that counts is that search's, with two unpaired electrons, and lies 0.11 eV below the state with four unpaired electrons from which the search began, which is part of its gain on relaxing.", "With r²SCAN, VASP also relaxed the states that are stable or nearly so in a larger supercell, of 96 atoms whose images lie 14.2 Å apart, and corrected them likewise. That changed their energies by −0.19 eV at +4, −0.10 eV at +3, +0.07 eV at +2, +0.03 eV at +1, +0.04 eV at 0 and +0.16 eV at −1. HSE06 wasn't run in that cell, and its energies at those charges are given the same changes. A still larger cell might move a level by up to as much again, either way. Any other charge takes the change of the nearest one that was repeated.", "It isn't known whether the defect can turn negative.", "Counting from the valence-band top, the study from r²SCAN's energies, in the same gap, has (+4/+3) at 0.13 eV; (+3/+2) at 0.17 eV; (+2/+1) at 0.68 eV; (+1/0) not settled.", "At a charge of +3, with one unpaired electron and 79% of the atoms' spin on one Ti, it has 4 As at 2.45 to 2.52 Å. At a charge of +2, with two unpaired electrons and 77% of the atoms' spin on one Ti, it has 3 Al at 2.71 Å, 6 As at 2.83 to 2.86 Å and 1 In at 2.84 Å. At a charge of +1, with three unpaired electrons and 65% of the atoms' spin on one Ti, it has 3 Al at 2.67 Å, 1 In at 2.78 Å and 6 As at 2.82 to 2.92 Å.", "The defect's own relaxation in HSE06 gained 0.01 eV at +4, 0.03 eV at +3, 0.01 eV at +2, 0.01 eV at +1, 0.12 eV at 0, 0.02 eV at −1 and 0.02 eV at −2.", "Of that relaxation, 0.04 eV is the correction for the cell's size, mostly for the ions' polarisation beyond it. The motion and its forces are only those within the cell. By the forces that set off that motion, the phonons' mean energy is 32 meV, and so the Huang–Rhys factor is 4.9. That makes the band 0.16 eV wide at half its height in the cold, and 0.22 eV at 300 K. The two states' parabolas cross 2.4 eV up, which is the classical barrier to capture without light. Any error in HSE06's gap passes into these energies. Stiff modes rule the phonons' mean energy, so the Huang–Rhys factor is a lower bound. This isn't the light of a transition within Ti's own d or f shells, which wasn't calculated. This hybrid's light, as it's calculated here, wasn't checked against measurement.", "Where Ti has a partly filled d or f shell, its levels are less sure, since its starting structures and spins come from semilocal functionals, and a hybrid too can misplace such a shell. That near the valence-band top, and at so high a charge, (+3/+2) may not lie in the gap at all, given the error of the correction for the cell's size.", "These further numbers aren't settled. By HSE06's own states, at +4, +3, +2, +1, 0, −1 and −2, (+1/0) lies 0.00 eV inside the conduction band. The energy of so spread an electron depends on the cell. At its one k-point, the perfect crystal's lowest empty level lies 0.40 eV above the conduction-band bottom, and the electron gains up to 0.11 eV by exchange with itself."], "on DD-RSH-CAM": ["Our DFT code then relaxed the perfect cell and nine of the defect's structures in DD-RSH-CAM, on the same lattice. The perfect cell's atoms hardly moved. The valence-band top and the gap of 2.26 eV are DD-RSH-CAM's by our DFT code for the crystal's own cell, whose atoms were relaxed likewise, but on a k-mesh and with its symmetry kept. That hardly changed the gap. DD-RSH-CAM's share of exact exchange falls from 100% at short range to 11% at long range, which is the inverse of the crystal's electronic permittivity, and is half way between at 0.4 Å.", "A carrier is widely spread in the hybrid. Such an electron's level is less sure, and for interstitial 3d metals in Si has come out too shallow.", "At each structure's end our DFT code searched for a lower electronic state, with the net spin free. The atoms were held in that search, so it can miss a state that is lower only once they have moved. At a charge of 0 the state that counts is that search's, with two unpaired electrons, and lies 0.07 eV below the state with four unpaired electrons from which the search began, which is part of its gain on relaxing.", "With r²SCAN, VASP also relaxed the states that are stable or nearly so in a larger supercell, of 96 atoms whose images lie 14.2 Å apart, and corrected them likewise. That changed their energies by −0.19 eV at +4, −0.10 eV at +3, +0.07 eV at +2, +0.03 eV at +1, +0.04 eV at 0 and +0.16 eV at −1. DD-RSH-CAM wasn't run in that cell, and its energies at those charges are given the same changes. A still larger cell might move a level by up to as much again, either way. Any other charge takes the change of the nearest one that was repeated.", "No negative state was found to be stable in the gap (though the crossing (0/−1) lies only 0.25 eV inside the conduction band).", "Counting from the valence-band top, the study from r²SCAN's energies, in HSE06's gap of 2.2 eV, has (+4/+3) at 0.13 eV; (+3/+2) at 0.17 eV; (+2/+1) at 0.68 eV; (+1/0) not settled. That puts (+4/+3) 2.03 eV, (+3/+2) 1.98 eV and (+2/+1) 1.47 eV below HSE06's conduction-band bottom.", "At a charge of +2, with two unpaired electrons and 79% of the atoms' spin on one Ti, it has 3 Al at 2.72 Å, 6 As at 2.84 Å and 1 In at 2.85 Å. At a charge of +1, with three unpaired electrons and 66% of the atoms' spin on one Ti, it has 3 Al at 2.67 Å, 1 In at 2.79 Å and 6 As at 2.82 to 2.91 Å. At a charge of 0, with two unpaired electrons and 67% of the atoms' spin on one Ti, it has 3 Al at 2.66 Å, 1 In at 2.78 Å and 6 As at 2.83 to 2.92 Å.", "At a charge of +4 it can rearrange, but the best such structure that was found misses being stable by 0.34 eV where it comes nearest: it has 4 As at 2.44 Å.", "In DD-RSH-CAM some of the charge is in a band at a charge of −2, so that state is left out.", "The defect's own relaxation in DD-RSH-CAM gained 0.00 eV at +4, 0.03 eV at +3, 0.01 eV at +2, 0.01 eV at +1, 0.08 eV at 0 and 0.05 eV at −1. At a charge of 0 a carrier has a wide orbital, which in so small a cell gains up to 0.20 eV too much by exchange with itself, so it may be bound that much less.", "The atoms then move, by 2.0 amu^½ Å in mass-weighted distance, and give 0.16 eV to phonons, so the emission peaks at 1.10 eV. Of that relaxation, 0.04 eV is the correction for the cell's size, mostly for the ions' polarisation beyond it. The motion and its forces are only those within the cell. By the forces that set off that motion, the phonons' mean energy is 32 meV, and so the Huang–Rhys factor is 5.2. That makes the band 0.17 eV wide at half its height in the cold, and 0.23 eV at 300 K. The two states' parabolas cross 1.8 eV up, which is the classical barrier to capture without light. Any error in DD-RSH-CAM's gap passes into these energies. Stiff modes rule the phonons' mean energy, so the Huang–Rhys factor is a lower bound. This isn't the light of a transition within Ti's own d or f shells, which wasn't calculated. This hybrid's light, as it's calculated here, wasn't checked against measurement.", "Where Ti has a partly filled d or f shell, its levels are less sure, since its starting structures and spins come from semilocal functionals, and a hybrid too can misplace such a shell."]}, "run_times": ["HSE06 single point, with a search for lower states, in our DFT code, 2 runs (48 to 49 atoms): 122 to 345 s each on 8 vCPUs (AMD EPYC, Intel Xeon).", "HSE06 relaxation, with a search for lower states, in our DFT code, 11 runs (48 to 49 atoms): 112 to 982 s each on 8 vCPUs (AMD EPYC, Intel Xeon).", "HSE06 band edges of the host in our DFT code (8 atoms): 9 s on 16 vCPUs (AMD EPYC).", "HSE06 relaxation of the host's own cell in our DFT code (8 atoms): 13 s on 8 vCPUs (AMD EPYC).", "HSE06 band edges of the host in our DFT code (8 atoms): 14 s on 8 vCPUs (AMD EPYC).", "DD-RSH-CAM single point, with a search for lower states, in our DFT code, 2 runs (48 to 49 atoms): 136 to 290 s each on 8 vCPUs (AMD EPYC).", "DD-RSH-CAM relaxation, with a search for lower states, in our DFT code, 11 runs (48 to 49 atoms): 70 to 1,173 s each on 8 vCPUs (AMD EPYC, Intel Xeon).", "DD-RSH-CAM band edges of the host in our DFT code (8 atoms): 12 s on 16 vCPUs (AMD EPYC).", "DD-RSH-CAM relaxation of the host's own cell in our DFT code (8 atoms): 19 s on 8 vCPUs (AMD EPYC).", "DD-RSH-CAM band edges of the host in our DFT code (8 atoms): 50 s on 8 vCPUs (Intel Xeon).", "HSE06 single point of a reference in our DFT code (2 atoms): 21 s on 8 vCPUs (AMD EPYC).", "r²SCAN single point, with a search for lower states, in our DFT code, 5 runs (48 to 49 atoms): 37 to 247 s each on 8 vCPUs (AMD EPYC, Intel Xeon).", "r²SCAN single point of a reference in our DFT code (2 atoms): 8 s on 8 vCPUs (AMD EPYC).", "G₀W₀ of the host in our DFT code (8 atoms): 47 s on 16 vCPUs (Intel Xeon).", "G₀W₀ of a doped supercell in our DFT code (49 atoms): 119 s on 16 vCPUs (Intel Xeon)."]}